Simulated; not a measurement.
{"series": "The residual resistivity of Al3Sc (L12) with Ge on sites of Al", "what_changes": "their number", "about": "These values are gathered from the members' own records, and the series may have further members that aren't given here. A pair of members is compared in the methods that have both. The methods disagree on it if two put it in opposite orders, each by more than any stated margin, and it's otherwise too close to tell if one is within that margin. Signs are counted likewise. A percentage is null where the mean size is within the margin. Agreement between methods doesn't show that they're right.", "quantities": [{"quantity": "the residual resistivity, in µΩ·cm", "methods_and_checks": ["The Kubo–Greenwood formula on plane-wave DFT in VASP, with our own extrapolation from an added scattering rate η to none, in three random supercells of about 200 sites, with their atoms at rest after relaxations by a learned potential and then PBEsol. The cells' scatter leaves a value unsure by several per cent or more, in all the methods alike, so close members' order is unsure. We didn't calculate whether a crystal would hold so much disorder. We compared about 680 of our results with about 3 defects for each 100 sites, in PBEsol, with the dilute limit by another method and program, which they needn't match exactly. In hosts with ample carriers, about 530 defects with no spin gave a median of 0.99 times that limit, with four fifths between 0.78 and 1.22 times, and all between 0.3 and 2.5. Another 70 weak scatterers, whose limit is under 5 µΩ·cm, gave 0.8 to 2.3 times, and 34 that were run with spin 0.2 to 1.9. In semimetals and other hosts with few carriers, 46 gave 0.1 to 3.3 times. That leaves out the cases that we call unresolved and ten whose guests lay in another place, and no larger amount was compared. The functionals share these errors, so their spread is no bound on them. This method narrowly passed its lab check on crystals. r²SCAN (or PBEsol, for three with moments) was off by a factor of 1.32 on average, where our limit for passing is 1.35, against the measured residual resistivities of 21 crystals with 2 to 26% of vacancies or solutes. It gave 0.6 to 1.3 times the measured value, but 3.5 times for one nitride whose perfect crystal is unstable. It put in the right order all ten pairs that differ only in amount, and whose measured values differ by over 20%. None had interstitials or exchanged atoms, and none was of NiAl, TiN, Ru, Mo, Rh or Ir."], "members": [{"member": "2.9 for each 100 of all its sites, which is 4% of its Al sites", "note": "In r²SCAN, PBEsol and LDA the cells differ so much that the value is over 15% unsure. In r²SCAN, PBEsol and LDA a higher range of η moves the value by over 20%.", "r²SCAN": 4.8, "PBEsol": 5.5, "LDA": 5.7}, {"member": "5.8 for each 100 of all its sites, which is 8% of its Al sites", "r²SCAN": 13.4, "PBEsol": 13.6, "LDA": 13.8}, {"member": "12.0 for each 100 of all its sites, which is 16% of its Al sites", "r²SCAN": 24.3, "PBEsol": 24.2, "LDA": 24.5}], "agreement": {"margin": 2.0, "all methods": {"on_each_member's_sign": {"agree": 3, "disagree": 0}, "on_each_pair's_order": {"agree": 3, "disagree": 0}}, "PBEsol against r²SCAN": {"on_each_member's_sign": {"agree": 3, "disagree": 0}, "on_each_pair's_order": {"agree": 3, "disagree": 0}, "mean_difference": 0.267, "mean_absolute_difference_as_percent_of_the_mean_size": 2.4, "mean_absolute_difference_in_changes_between_members_as_percent_of_their_mean_size": 4.1}, "LDA against r²SCAN": {"on_each_member's_sign": {"agree": 3, "disagree": 0}, "on_each_pair's_order": {"agree": 3, "disagree": 0}, "mean_difference": 0.5, "mean_absolute_difference_as_percent_of_the_mean_size": 3.5, "mean_absolute_difference_in_changes_between_members_as_percent_of_their_mean_size": 3.6}}}]}